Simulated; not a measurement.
{"formula": "La2Ni3As", "space_group": "Fmmm", "property": "relaxed structure and formation energy", "method": {"name": "r²SCAN", "program": "dft", "known_error": "On alloys and other crystals with few anions or none in our tests, it missed measured formation enthalpies by 0.05 eV per atom and volumes by 1.5% on average. Its competing phases and elements may have used any of our builds. Put on one zero, their energies agreed within 0.13 meV per atom in nine of ten, but about one magnetic run in fifty ended in another state."}, "notes": ["A learned potential took the relaxation's first steps, and DFT finished it. No distortion of lower symmetry was looked for, except any that an order of spins or orbitals brings, so the crystal may be unstable against one.", "The hull is built from a list of measured and predicted phases of these elements, in the same method. Most of those were relaxed by a learned potential and then loosely by DFT, which in a few left the potential's cell as it was.", "In our tests the cohesive energies of 22 transition metals missed by 0.4 eV per atom on average, and a compound carries its elements' errors in proportion.", "The states at the Fermi level are averaged over about 0.1 eV.", "A label such as La1 counts that element's sites, in the structure's order.", "The formation energy is relative to double hcp La, ferromagnetic fcc Ni and black As (not its usual form).", "Our list of phases has no other structure of this formula, so none was compared."], "values": {"formation_energy_eV_per_atom": -0.644, "energy_above_hull_meV_per_atom": 145, "cohesive_energy_eV_per_atom": 4.76, "band_gap_eV": 0.0, "states_at_fermi_level_per_eV_per_atom": 0.52, "unenhanced_sommerfeld_coefficient_mJ_per_K2_per_mol_of_atoms": 1.22, "density_g_per_cm3": 7.32, "volume_Å3_per_atom": 20.0, "magnetic_order": "none", "dimensions_of_bonding": 3, "is_polar": false, "nearest_neighbours_Å": {"Ni–Ni": 2.35, "Ni–As": 2.38, "La–Ni": 3.07}, "neighbours": {"La1": "8 Ni at 3.14 Å and 4 As at 3.14 Å", "La2": "10 Ni (2 at 3.07, 4 at 3.08 and 4 at 3.19 Å), 2 As at 3.19 Å and 1 La at 3.93 Å", "Ni1": "2 Ni at 2.37 Å, 1 As at 2.38 Å and 6 La (2 at 3.07 and 4 at 3.14 Å)", "Ni2": "2 Ni at 2.35 and 2.37 Å, 1 As at 2.38 Å and 6 La (2 at 3.08, 2 at 3.14 and 2 at 3.19 Å)", "As": "3 Ni at 2.38 Å and 6 La (4 at 3.14 and 2 at 3.19 Å)"}, "lowest_mixture_of_other_formulas": [{"formula": "La2Ni7", "space_group": "P6_3/mmc", "share_of_atoms": 0.441, "formation_energy_eV_per_atom": -0.257, "structure_is_from": "the Materials Project"}, {"formula": "LaAs", "space_group": "Fm-3m", "share_of_atoms": 0.333, "formation_energy_eV_per_atom": -1.838, "structure_is_from": "the Materials Project"}, {"formula": "La7Ni16", "space_group": "I-42m", "share_of_atoms": 0.226, "formation_energy_eV_per_atom": -0.278, "structure_is_from": "the Materials Project"}], "energy_above_that_mixture_meV_per_atom": 145}, "structure": {"cell": {"a": 8.198, "b": 8.239, "c": 14.211}, "sites": [["La", "8f", 0.25, 0.25, 0.25], ["La", "8g", 0.2398, 0, 0], ["Ni", "8i", 0, 0, 0.1659], ["Ni", "16m", 0, 0.2508, 0.4172], ["As", "8i", 0, 0, 0.3335]], "relaxed_in": "r²SCAN", "before_relaxation": {"source": "a guess, made by putting other elements into a known structure and scaling its cell", "space_group": "Fmmm", "cell": {"a": 7.797, "b": 8.382, "c": 14.616}, "sites": [["La", "8f", 0.25, 0.25, 0.25], ["La", "8g", 0.2401, 0, 0], ["Ni", "8i", 0, 0, 0.1771], ["Ni", "16m", 0, 0.2357, 0.4124], ["As", "8i", 0, 0, 0.3343]]}}, "notes_on_the_results": {"notes": ["Through its 4 As, La1 shares edges with 4 La, and corners with 12 La (La–As–La 81 to 136°). Through its 2 As, La2 shares an edge with 1 La, and corners with 8 La (La–As–La 81 to 136°). That count leaves out Ni.", "No lower state came from starting with parallel or opposed spins."]}, "run_times": {"relaxation_and_ground_state": ["The learned potential PET-OMat, first guess at the structure, which DFT may not use (12 atoms): 10 s on 4 vCPUs (AMD EPYC).", "r²SCAN single point, 8 runs (12 atoms): from 21 s to 59 s (both of those: 144 k-points, spin-polarised, light settings) on 4 vCPUs, summing to 4.3 min.", "r²SCAN single point, 3 runs: from 16 s (12 atoms, 400 k-points) to 41 s (24 atoms, 72 k-points, spin-polarised, light settings) on 16 vCPUs (Intel Xeon), summing to 88 s.", "r²SCAN relaxation (12 atoms, 192 k-points, 6 steps): 11 s on 16 vCPUs (AMD EPYC).", "r²SCAN single point with band energies (12 atoms, 180 k-points, bands at 160 k-points): 20 s on 16 vCPUs (Intel Xeon).", "Together these used 50 vCPU-minutes."]}}